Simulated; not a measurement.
{"formula": "Ba5GaRh2O11", "space_group": "Pnma", "property": "band gap", "method": {"name": "HSE06, without phonons or spin–orbit coupling", "program": "dft", "known_error": "In our one test on a magnet of a 4d or 5d metal HSE06's gap was about 2 eV wider than the measured one, and in 44 magnetic insulators of 3d metals it missed by 0.7 eV on average."}, "notes": ["The least direct gap is taken within one spin.", "HSE06's band edges were sought on its k-mesh, at points where the ground state's bands lie at or near their edges, and where its own levels pointed to a narrower gap. So a place that symmetry doesn't fix is usually taken from those bands, and is only rough.", "An atomic sphere holds only a third to three quarters of a 4d or 5d ion's spin.", "Coordinates of k are in the reciprocal axes of the conventional cell.", "The remaining notes are on the crystal's structure and ground state.", "r²SCAN can choose the wrong magnetic order, or give one to a crystal that really has none."], "caution": "Some of these results are doubtful; see the notes after them.", "structure": {"cell": {"a": 18.891, "b": 5.808, "c": 11.094}, "sites": [["Ba", "4c", 0.0273, 0.25, 0.1053], ["Ba", "4c", 0.0681, 0.25, 0.4724], ["Ba", "4c", 0.2474, 0.25, 0.8731], ["Ba", "4c", 0.3295, 0.25, 0.5509], ["Ba", "4c", 0.3637, 0.25, 0.1944], ["Ga", "4c", 0.1904, 0.25, 0.2418], ["Rh", "4c", 0.0666, 0.25, 0.7931], ["Rh", "4c", 0.4372, 0.25, 0.7986], ["O", "4c", 0.1494, 0.25, 0.6907], ["O", "4c", 0.2323, 0.25, 0.0949], ["O", "4c", 0.2521, 0.25, 0.366], ["O", "4c", 0.4108, 0.25, 0.9651], ["O", "4c", 0.4709, 0.25, 0.6251], ["O", "8d", 0.0148, 0.0209, 0.6812], ["O", "8d", 0.1004, 0.0169, 0.9008], ["O", "8d", 0.1349, 0.5088, 0.2553]], "relaxed_in": "r²SCAN", "starting_structure": "a guess, made by putting other elements into another crystal's structure, and relaxing or resizing it with learned potentials"}, "values": {"band_gap_eV": 1.08, "gap_type": "indirect", "valence_top_at": "near k = (0, 0, 0.48)", "conduction_bottom_at": "zone-boundary point k = (0, 0.5, 0.5)", "least_direct_gap_eV": 1.2, "least_direct_gap_at": "Γ", "sizes_of_the_largest_moments_within_atomic_spheres_μB": {"Rh": 0.9, "O": 0.24}}, "ground_state": {"method": "r²SCAN", "program": "dft", "energy_above_hull_meV_per_atom": 0, "band_gap_eV": 0.15, "magnetic_order": "ferromagnetic", "kind_of_order_is_decided_in_this_method": false}, "notes_on_the_results": {"notes": ["Both edges belong to the minority spin.", "HSE06 can hold up moments and open a false gap in a compound of a 4d or 5d metal that is really a metal, as many ruthenates and molybdates are.", "The remaining notes are on the crystal's structure and ground state.", "The magnetic order is undecided, since the lowest states are too close to rank with confidence.", "The gap depends on the order: in r²SCAN and on the same k-points, another state, with opposed spins and no net moment, has a gap that is 0.10 eV wider.", "The ground state leaves out spin–orbit coupling, which is strong on Rh, and can change or remove the moments, and with them the order and any gap."]}, "run_times": {"this_property": ["HSE06 single point with band energies, 2 runs (76 atoms, 4 k-points, spin-polarised): 4.4 min (bands at 5 k-points) and 4.6 min (bands at 3 k-points) on 32 vCPUs (Intel Xeon)."]}}